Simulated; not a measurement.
{"formula": "PdGeRuO6", "space_group": "P4_2nm", "property": "Mössbauer parameters", "of": {"nucleus": "99Ru"}, "method": {"name": "r²SCAN", "program": "dft", "known_error": "In our tests its isomer shifts missed 11 measured ones by 0.06 mm/s on average, of a range of 1.9."}, "notes": ["The parameters are for atoms at rest. Velocities are for the γ ray of 89.4 keV. The coupling is eQVzz, for the excited level's tabulated quadrupole moment Q of +231 mb (Stone, IAEA, INDC(NDS)-0833, 2021).", "The hyperfine field rests on the calculated magnetic order, leaves out its orbital and dipolar parts, which can be as large, and isn't given as a value. In our tests on two oxides, with parallel spins, it was 0.9 and 2.9 times the measured one.", "The isomer shift is against Ru metal, from the density at the nucleus by a straight line that is fitted to the measured shifts of 11 sites. Four of those are complex ions, which we calculated in salts of our own choice. We haven't compared this nucleus's calculated couplings with measured ones.", "The gradients are those of the magnetic state, whose order, uneven filling of the orbitals or slight distortion can give a site a gradient or an asymmetry that the structure's symmetry forbids.", "The gradient at Ru depends on how its open d shell is filled, which spin–orbit coupling, left out here, can change. In our tests on four salts of Fe with nearly degenerate d orbitals, the splittings were mostly 1.6 to 3 times too large.", "The remaining notes are on the crystal's structure and ground state.", "r²SCAN can choose the wrong magnetic order, or give one to a crystal that really has none."], "caution": "The crystal's structure or ground state is in some doubt; see the notes after the results.", "structure": {"cell": {"a": 4.494, "c": 9.102}, "sites": [["Pd", "2a", 0, 0, 0], ["Ge", "2a", 0, 0, 0.3329], ["Ru", "2a", 0, 0, 0.6648], ["O", "4c", 0.1872, 0.1872, 0.4945], ["O", "4c", 0.1924, 0.1924, 0.1743], ["O", "4c", 0.1997, 0.1997, 0.8313]], "relaxed_in": "r²SCAN", "starting_structure": "a calculated one from the Alexandria database"}, "values": {"sites": {"Ru": {"isomer_shift_mm_per_s": -0.17, "quadrupole_coupling_mm_per_s": 1.17, "Vzz_1e21_V_per_m2": 15.1, "asymmetry": 0.09, "Vzz_axis": "at right angles to c (towards a neighbouring O)", "contact_hyperfine_field_T": null}}}, "ground_state": {"method": "r²SCAN", "program": "dft", "energy_above_hull_meV_per_atom": 26, "magnetic_order": "antiferromagnetic"}, "notes_on_the_results": {"notes": ["At Ru the calculation gives a contact hyperfine field of size 34.3 T.", "By Löwdin's projections, Ru's d orbitals hold 6.14 electrons, and dxy + dx²−y² − (dxz + dyz)/2 − dz² is +0.47, with z along the axis of Vzz. These counts move charge from anions to cations, so they compare only between sites with like neighbours, and to about 0.03 electron. A positive imbalance makes Vzz more positive, but uneven p orbitals, which aren't counted, often outweigh it.", "The remaining notes are on the crystal's structure and ground state.", "Without a U, the gap in r²SCAN of a compound with moments on an open d shell can be several times too narrow.", "The ground state leaves out spin–orbit coupling, which is strong on Ru, and can change or remove the moments, and with them the order and any gap."]}, "run_times": {"this_property": ["r²SCAN single point with electric field gradients (36 atoms, 108 k-points, spin-polarised): 76 s on 16 vCPUs (AMD EPYC).", "r²SCAN single point (36 atoms, 108 k-points, spin-polarised): 89 s on 16 vCPUs (Intel Xeon).", "Together these used 44 vCPU-minutes."]}}